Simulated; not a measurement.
{"material": "amorphous Al₀.₇Mg₀.₃O₁.₃₅ on monolayer WSe₂", "family": "amorphous insulators on monolayer channels", "design": {"channel": "WSe2", "host": "Al", "guest": "Mg", "share": 0.3, "nitrogen": 0}, "what": "one periodic stack of amorphous Al₀.₇Mg₀.₃O₁.₃₅ and monolayer WSe₂, with two interfaces", "formula": "Al44Mg19W12H8O89Se24", "method": "A stack is periodic, with one perfect trigonal prismatic sheet of 12 formula units between the two faces of a film of the insulator. The film was melted and quenched alone by the learned potential PET-MAD, with every mass set to 25 u, and four hydrogens on each face, which extra anions balance (two H₂O in an oxide). Restraints kept it within 21 Å, the anions apart, and each hydrogen on an anion near its face. That potential, with D3's dispersion, laid the sheet on the film and set the stack's height. Then r²SCAN+rVV10 relaxed its atoms for up to about eight steps at Γ, and r²SCAN at one other k-point lined up the sheet and the film's middle by the potentials at their atoms. The insulator's edges are medians over 6 cells of the glass alone, which PET-MAD quenched and r²SCAN relaxed. They are from PBE0 with 1/ε∞ of exact exchange, in one snapshot of PET-MAD's zero-point and 300 K vibrations. The sheet is cut from the 2H crystal, as r²SCAN+rVV10 relaxes that. Its edges are the free sheet's in HSE06, each moved as spin–orbit coupling moves r²SCAN's. The code is our DFT code, but for the crystal, the spin–orbit shifts and the glass's ε∞, which are VASP's.", "check_against_measurements": {"summary": "This method failed its check, against 20 barriers for holes by photoemission on MoS₂ and WS₂ of one or more layers. A change of insulator was 1.31 eV off (root mean square), where 0.5 was allowed and predicting no change gives 1.28. The values were 1.0 eV off, and the worst, one each of TiO₂ and ZnO, 2.5 eV. Three changes of channel on silica were 0.95 eV off, against 0.57. Six conduction edges by internal photoemission were from 0.4 eV too low to 1.4 eV too high. These figures are from before hydrogen was tethered to the anions in the melt. The channel's gap, which the barrier for electrons subtracts, is unchecked, as are the density, the permittivity and the bonds.", "properties": {}}, "caveats": ["The barriers rest on the dipoles of the film's faces, which the potential and the assumed amount of hydrogen set, and the standard errors leave that out. The potential feels no long-range field, and nothing keeps a film unpolarised. So a stack's barriers are for the film's middle, between faces whose own can differ by 2 eV. An insulator that is grown on a sheet may meet it quite differently, and its screening of the sheet's gap isn't included.", "A stack has a gap if r²SCAN gives it over 0.3 eV at its one k-point. The others are averaged in, and the mean is unsound if they are the majority.", "By our own rule, a cell is partly crystallised if its cations' strongest Bragg peak is over half a perfect crystal's. Glassy ones have 0.15 to 0.4 of it, and some lie between.", "The hybrid's gaps of these glasses can miss those of real films by about 2 eV either way. Silica's is 9.9 eV against a measured 8.9 (Afanas'ev and Stesmans, 2000).", "The quick quench leaves defects in some films, such as molecules of water, or silicon with under four anions."], "this_stack": {"electron_barrier_ev": 1.967, "hole_barrier_ev": 3.226, "r2scan_gap_at_one_k_point_ev": 2.292}, "mean_of_all_stacks": {"electron_barrier_ev": 1.828, "hole_barrier_ev": 3.365, "percent_with_a_gap": 100.0}, "partly_crystallised": false, "strongest_bragg_peak_of_the_cations": 0.262, "closest_pair_across_without_hydrogen": {"atoms": "Se–O", "angstrom": 3.13}, "hydrogens_on_no_anion": 0, "oxygens_with_two_or_more_hydrogens": 0, "quench_ps": 14.7, "structure_from_learned_potential": {"lattice_angstrom": [[11.424, 0.0, 0.0], [-5.712, 9.894, 0.0], [0.0, 0.0, 27.018]], "sites_fractional": [["W", 0.1779, 0.6642, 0.064], ["Se", 0.8457, 0.3311, 0.0013], ["Se", 0.8447, 0.3291, 0.122], ["W", 0.3442, 0.9971, 0.0634], ["Se", 0.0124, 0.6649, 0.0021], ["Se", 0.0103, 0.6628, 0.1254], ["W", 0.1776, 0.1632, 0.0638], ["Se", 0.8446, 0.8296, 0.0021], ["Se", 0.8443, 0.8306, 0.1256], ["W", 0.3455, 0.4966, 0.0642], ["Se", 0.0115, 0.1624, 0.0016], ["Se", 0.0111, 0.1632, 0.1253], ["W", 0.5109, 0.8299, 0.0635], ["Se", 0.1803, 0.4976, 0.0032], ["Se", 0.1773, 0.4964, 0.1254], ["W", 0.5106, 0.3306, 0.0631], ["Se", 0.1771, 0.9963, 0.0021], ["Se", 0.1779, 0.9968, 0.1255], ["W", 0.6778, 0.6642, 0.0639], ["Se", 0.3439, 0.3302, 0.0019], ["Se", 0.3446, 0.3296, 0.1255], ["W", 0.845, 0.9965, 0.0635], ["Se", 0.511, 0.663, 0.0022], ["Se", 0.5112, 0.6641, 0.1256], ["W", 0.6763, 0.1623, 0.0622], ["Se", 0.344, 0.8297, 0.0021], ["Se", 0.3447, 0.8309, 0.1252], ["W", 0.845, 0.4987, 0.0628], ["Se", 0.5102, 0.1637, 0.0012], ["Se", 0.5118, 0.1648, 0.1239], ["W", 0.0107, 0.8302, 0.064], ["Se", 0.6778, 0.4983, 0.0022], ["Se", 0.678, 0.4966, 0.1248], ["W", 0.013, 0.3291, 0.0631], ["Se", 0.6777, 0.9955, 0.0015], ["Se", 0.678, 0.9978, 0.1244], ["O", 0.9841, 0.796, 0.7702], ["O", 0.8642, 0.3579, 0.6475], ["O", 0.7849, 0.0812, 0.8356], ["Mg", 0.3461, 0.4629, 0.4468], ["O", 0.065, 0.0285, 0.7013], ["O", 0.9029, 0.9194, 0.6089], ["Mg", 0.9252, 0.7671, 0.328], ["O", 0.516, 0.4199, 0.8056], ["O", 0.1671, 0.6511, 0.5347], ["Al", 0.0797, 0.6943, 0.4056], ["Al", 0.1561, 0.8819, 0.8003], ["O", 0.852, 0.0978, 0.6547], ["Al", 0.8177, 0.9123, 0.4724], ["O", 0.8357, 0.155, 0.2658], ["Al", 0.2008, 0.7846, 0.5784], ["Al", 0.1834, 0.7571, 0.296], ["Al", 0.947, 0.2649, 0.3108], ["O", 0.0698, 0.4848, 0.796], ["O", 0.8902, 0.0259, 0.5274], ["O", 0.9034, 0.1461, 0.3598], ["O", 0.7417, 0.0162, 0.45], ["O", 0.5078, 0.0319, 0.4718], ["Al", 0.6232, 0.23, 0.3702], ["O", 0.5784, 0.5996, 0.3638], ["Al", 0.6626, 0.537, 0.6775], ["O", 0.4947, 0.4776, 0.4791], ["O", 0.697, 0.6002, 0.7397], ["O", 0.7983, 0.5837, 0.3075], ["O", 0.1175, 0.6022, 0.2639], ["O", 0.4313, 0.1465, 0.7452], ["Al", 0.675, 0.7745, 0.3754], ["Mg", 0.9477, 0.564, 0.6452], ["O", 0.5549, 0.6903, 0.5669], ["Al", 0.2245, 0.1609, 0.6778], ["O", 0.6682, 0.4011, 0.3844], ["O", 0.6652, 0.248, 0.57], ["Al", 0.488, 0.0684, 0.7879], ["Mg", 0.9082, 0.5143, 0.2777], ["O", 0.5542, 0.9467, 0.7797], ["O", 0.146, 0.6574, 0.3538], ["Al", 0.3616, 0.4743, 0.6917], ["O", 0.105, 0.3006, 0.5334], ["O", 0.1327, 0.1862, 0.6295], ["O", 0.4481, 0.1185, 0.3715], ["O", 0.6041, 0.3621, 0.6659], ["Al", 0.066, 0.3846, 0.4874], ["O", 0.9892, 0.0038, 0.4497], ["O", 0.1343, 0.6981, 0.6367], ["O", 0.0988, 0.552, 0.9023], ["Al", 0.3864, 0.798, 0.7737], ["O", 0.9064, 0.3631, 0.4938], ["O", 0.613, 0.8488, 0.3312], ["Mg", 0.4504, 0.0555, 0.295], ["Al", 0.4073, 0.4902, 0.3407], ["O", 0.4135, 0.2106, 0.5267], ["O", 0.1272, 0.3504, 0.3146], ["O", 0.9484, 0.4127, 0.3251], ["O", 0.4535, 0.847, 0.4014], ["Al", 0.1431, 0.6099, 0.8438], ["Al", 0.4895, 0.1894, 0.6858], ["Mg", 0.8135, 0.6483, 0.5759], ["Mg", 0.1306, 0.0209, 0.2893], ["Al", 0.2369, 0.4879, 0.7868], ["Al", 0.698, 0.3047, 0.6301], ["O", 0.3208, 0.9079, 0.7947], ["O", 0.6102, 0.9663, 0.5651], ["O", 0.5574, 0.0739, 0.2298], ["Al", 0.0963, 0.9769, 0.4096], ["O", 0.3607, 0.8592, 0.3035], ["O", 0.8807, 0.5232, 0.5644], ["O", 0.668, 0.7783, 0.4423], ["Al", 0.2693, 0.6769, 0.6577], ["O", 0.5209, 0.5519, 0.6604], ["Mg", 0.1126, 0.2383, 0.3748], ["O", 0.6261, 0.7522, 0.8024], ["O", 0.3496, 0.3935, 0.5874], ["O", 0.216, 0.5185, 0.4621], ["Al", 0.5566, 0.914, 0.4548], ["Al", 0.0445, 0.1424, 0.4994], ["O", 0.3955, 0.5398, 0.7541], ["Al", 0.2766, 0.046, 0.5089], ["Al", 0.7892, 0.4164, 0.4322], ["O", 0.4459, 0.7718, 0.4975], ["O", 0.2121, 0.773, 0.4475], ["Al", 0.9754, 0.0498, 0.6508], ["O", 0.9431, 0.559, 0.72], ["O", 0.1566, 0.0362, 0.7962], ["O", 0.3275, 0.1291, 0.2797], ["O", 0.5882, 0.202, 0.826], ["O", 0.6295, 0.1585, 0.6723], ["Mg", 0.3662, 0.9641, 0.4205], ["Al", 0.5039, 0.5338, 0.5936], ["O", 0.8049, 0.4731, 0.7962], ["O", 0.9672, 0.0134, 0.2662], ["Al", 0.5417, 0.3783, 0.5125], ["Al", 0.4881, 0.7976, 0.563], ["Al", 0.8594, 0.623, 0.7556], ["Al", 0.2709, 0.6864, 0.4828], ["Al", 0.4388, 0.7873, 0.3403], ["Al", 0.9747, 0.9098, 0.5514], ["O", 0.1522, 0.0925, 0.3594], ["O", 0.6932, 0.4503, 0.8868], ["O", 0.31, 0.3664, 0.3863], ["O", 0.3598, 0.7654, 0.6042], ["Al", 0.6435, 0.4965, 0.3373], ["Al", 0.8494, 0.1664, 0.419], ["Al", 0.7026, 0.9277, 0.7976], ["O", 0.6201, 0.4997, 0.5627], ["O", 0.8741, 0.266, 0.7441], ["O", 0.811, 0.6241, 0.6465], ["Mg", 0.5214, 0.069, 0.5424], ["O", 0.9393, 0.5712, 0.439], ["O", 0.4756, 0.3936, 0.3126], ["O", 0.6413, 0.2047, 0.309], ["Mg", 0.8124, 0.9838, 0.31], ["O", 0.1028, 0.7445, 0.8455], ["Al", 0.6411, 0.3758, 0.829], ["Mg", 0.2965, 0.2058, 0.5829], ["O", 0.8732, 0.9939, 0.7714], ["Al", 0.8087, 0.2085, 0.6838], ["O", 0.2415, 0.0259, 0.4465], ["O", 0.3124, 0.9496, 0.5513], ["Mg", 0.7796, 0.9977, 0.5869], ["O", 0.7882, 0.3678, 0.2309], ["O", 0.689, 0.3872, 0.486], ["O", 0.1387, 0.0695, 0.5339], ["O", 0.0905, 0.8359, 0.2872], ["Mg", 0.3203, 0.2622, 0.7825], ["Al", 0.9172, 0.4319, 0.762], ["O", 0.3106, 0.3072, 0.7114], ["O", 0.8232, 0.7816, 0.5168], ["O", 0.3415, 0.6018, 0.3297], ["O", 0.0231, 0.2443, 0.4449], ["Al", 0.7141, 0.1995, 0.2539], ["Al", 0.7916, 0.3726, 0.5328], ["O", 0.7601, 0.2537, 0.4096], ["Al", 0.5623, 0.5862, 0.7816], ["O", 0.2454, 0.5051, 0.6585], ["O", 0.0372, 0.8139, 0.3888], ["Mg", 0.3532, 0.2194, 0.3527], ["O", 0.3302, 0.7351, 0.7164], ["O", 0.3037, 0.6567, 0.8175], ["O", 0.0398, 0.7958, 0.5572], ["Mg", 0.1748, 0.3681, 0.601], ["Mg", 0.9585, 0.1942, 0.7932], ["O", 0.8376, 0.8581, 0.3535], ["Mg", 0.0019, 0.642, 0.5099], ["Al", 0.1411, 0.5175, 0.3174], ["O", 0.3458, 0.1382, 0.6467], ["Al", 0.0031, 0.9612, 0.7604], ["Mg", 0.6236, 0.6578, 0.5016], ["O", 0.1681, 0.3143, 0.7971], ["H", 0.5413, 0.0099, 0.2041], ["H", 0.8189, 0.3809, 0.197], ["H", 0.3741, 0.2134, 0.262], ["H", 0.9642, 0.0585, 0.2367], ["H", 0.0975, 0.4744, 0.9161], ["H", 0.0212, 0.7148, 0.8646], ["H", 0.7287, 0.1182, 0.8459], ["H", 0.6273, 0.443, 0.9103]]}, "structure_after_r2scan": {"lattice_angstrom": [[11.424, 0.0, 0.0], [-5.712, 9.894, 0.0], [0.0, 0.0, 27.018]], "sites_fractional": [["W", 0.2393, 0.7046, 0.0602], ["Se", 0.9064, 0.3719, 0.9986], ["Se", 0.9084, 0.3724, 0.12], ["W", 0.4072, 0.0398, 0.06], ["Se", 0.0739, 0.7066, 0.9982], ["Se", 0.0735, 0.7054, 0.1224], ["W", 0.2401, 0.2051, 0.0602], ["Se", 0.9069, 0.8721, 0.9988], ["Se", 0.9074, 0.873, 0.1224], ["W", 0.4073, 0.5394, 0.0606], ["Se", 0.0738, 0.205, 0.9981], ["Se", 0.0741, 0.2057, 0.1221], ["W", 0.5739, 0.872, 0.0603], ["Se", 0.2425, 0.5397, 0.9985], ["Se", 0.2403, 0.5388, 0.1223], ["W", 0.5746, 0.3729, 0.0599], ["Se", 0.24, 0.0385, 0.9984], ["Se", 0.2408, 0.0392, 0.1223], ["W", 0.7403, 0.7059, 0.0608], ["Se", 0.4071, 0.3727, 0.9985], ["Se", 0.4074, 0.3719, 0.122], ["W", 0.9069, 0.0393, 0.0603], ["Se", 0.574, 0.7055, 0.9986], ["Se", 0.5736, 0.7059, 0.1225], ["W", 0.7385, 0.2043, 0.0597], ["Se", 0.4068, 0.872, 0.9985], ["Se", 0.4064, 0.872, 0.1216], ["W", 0.9073, 0.5407, 0.0599], ["Se", 0.5733, 0.2059, 0.9977], ["Se", 0.5736, 0.2066, 0.1216], ["W", 0.0739, 0.8722, 0.0605], ["Se", 0.7412, 0.541, 0.9986], ["Se", 0.7406, 0.539, 0.1223], ["W", 0.0758, 0.3724, 0.0598], ["Se", 0.7399, 0.0382, 0.9982], ["Se", 0.7401, 0.0392, 0.1221], ["O", 0.97, 0.7864, 0.7723], ["O", 0.8512, 0.3499, 0.6491], ["O", 0.7706, 0.0707, 0.8372], ["Mg", 0.3292, 0.4494, 0.4482], ["O", 0.0516, 0.02, 0.703], ["O", 0.8901, 0.911, 0.6099], ["Mg", 0.9106, 0.7556, 0.3283], ["O", 0.501, 0.4111, 0.807], ["O", 0.1549, 0.6436, 0.536], ["Al", 0.0653, 0.6838, 0.4064], ["Al", 0.1425, 0.873, 0.802], ["O", 0.8395, 0.0897, 0.6557], ["Al", 0.8044, 0.9027, 0.4728], ["O", 0.8188, 0.1439, 0.2669], ["Al", 0.1876, 0.7765, 0.5798], ["Al", 0.1697, 0.7479, 0.2963], ["Al", 0.9308, 0.2553, 0.3115], ["O", 0.0561, 0.4779, 0.7972], ["O", 0.877, 0.0164, 0.5278], ["O", 0.8885, 0.1371, 0.3606], ["O", 0.726, 0.006, 0.4507], ["O", 0.4906, 0.0235, 0.4732], ["Al", 0.6102, 0.2227, 0.3691], ["O", 0.5651, 0.5909, 0.3635], ["Al", 0.6482, 0.527, 0.6787], ["O", 0.4796, 0.4675, 0.4804], ["O", 0.6826, 0.5902, 0.7409], ["O", 0.7831, 0.5728, 0.3064], ["O", 0.1045, 0.5934, 0.264], ["O", 0.4182, 0.1357, 0.7458], ["Al", 0.6623, 0.7657, 0.3755], ["Mg", 0.9356, 0.5564, 0.6469], ["O", 0.5405, 0.6796, 0.5675], ["Al", 0.2115, 0.1509, 0.679], ["O", 0.6534, 0.3928, 0.3843], ["O", 0.6517, 0.2394, 0.5712], ["Al", 0.4736, 0.0586, 0.789], ["Mg", 0.8934, 0.5036, 0.2764], ["O", 0.5399, 0.9369, 0.7812], ["O", 0.1308, 0.648, 0.3541], ["Al", 0.3477, 0.4646, 0.6924], ["O", 0.0948, 0.2903, 0.5334], ["O", 0.1192, 0.1761, 0.6307], ["O", 0.4355, 0.1093, 0.3708], ["O", 0.5901, 0.3522, 0.6676], ["Al", 0.0517, 0.373, 0.488], ["O", 0.9759, 0.9941, 0.4501], ["O", 0.1219, 0.6899, 0.6379], ["O", 0.0837, 0.5342, 0.9032], ["Al", 0.3722, 0.7884, 0.7753], ["O", 0.8916, 0.3482, 0.4956], ["O", 0.5991, 0.8401, 0.3317], ["Mg", 0.4359, 0.0478, 0.2945], ["Al", 0.3932, 0.4819, 0.3414], ["O", 0.3999, 0.2018, 0.5276], ["O", 0.1114, 0.3409, 0.3149], ["O", 0.9332, 0.4039, 0.3248], ["O", 0.4403, 0.8404, 0.402], ["Al", 0.1297, 0.601, 0.8457], ["Al", 0.4759, 0.178, 0.6864], ["Mg", 0.8007, 0.639, 0.577], ["Mg", 0.116, 0.0117, 0.2894], ["Al", 0.2228, 0.4806, 0.7876], ["Al", 0.6857, 0.2979, 0.6312], ["O", 0.3066, 0.8984, 0.7959], ["O", 0.5971, 0.9563, 0.5652], ["O", 0.5424, 0.0635, 0.2295], ["Al", 0.0822, 0.967, 0.41], ["O", 0.3469, 0.8506, 0.304], ["O", 0.867, 0.513, 0.565], ["O", 0.6585, 0.7674, 0.4422], ["Al", 0.2566, 0.6685, 0.6589], ["O", 0.5075, 0.5429, 0.6614], ["Mg", 0.0977, 0.228, 0.3746], ["O", 0.6123, 0.7429, 0.8038], ["O", 0.3363, 0.3831, 0.5895], ["O", 0.2011, 0.5088, 0.4632], ["Al", 0.5412, 0.9077, 0.4559], ["Al", 0.0318, 0.1314, 0.4998], ["O", 0.3811, 0.5303, 0.755], ["Al", 0.2647, 0.0368, 0.5093], ["Al", 0.773, 0.4069, 0.4321], ["O", 0.4322, 0.7634, 0.4981], ["O", 0.197, 0.7631, 0.4484], ["Al", 0.962, 0.0403, 0.6521], ["O", 0.93, 0.5511, 0.7217], ["O", 0.1424, 0.0267, 0.798], ["O", 0.3127, 0.1212, 0.2795], ["O", 0.5714, 0.1917, 0.8278], ["O", 0.6168, 0.1494, 0.6729], ["Mg", 0.3529, 0.9566, 0.4204], ["Al", 0.4905, 0.5238, 0.5945], ["O", 0.789, 0.4628, 0.7974], ["O", 0.9546, 0.0069, 0.2662], ["Al", 0.5282, 0.3689, 0.5135], ["Al", 0.4746, 0.7878, 0.5637], ["Al", 0.8449, 0.6136, 0.757], ["Al", 0.2568, 0.6771, 0.4836], ["Al", 0.4251, 0.7789, 0.341], ["Al", 0.9616, 0.9005, 0.5523], ["O", 0.1387, 0.0826, 0.3599], ["O", 0.6738, 0.4391, 0.8882], ["O", 0.2954, 0.3566, 0.3868], ["O", 0.3483, 0.7566, 0.6056], ["Al", 0.6286, 0.4872, 0.3367], ["Al", 0.8344, 0.157, 0.4199], ["Al", 0.6886, 0.9186, 0.7987], ["O", 0.6066, 0.489, 0.5639], ["O", 0.86, 0.2574, 0.7453], ["O", 0.7965, 0.6128, 0.6476], ["Mg", 0.5081, 0.06, 0.544], ["O", 0.9255, 0.5593, 0.4398], ["O", 0.4599, 0.3847, 0.3126], ["O", 0.6276, 0.2044, 0.307], ["Mg", 0.7978, 0.9743, 0.3101], ["O", 0.0918, 0.7376, 0.848], ["Al", 0.6248, 0.3654, 0.83], ["Mg", 0.2817, 0.1948, 0.5839], ["O", 0.8586, 0.9841, 0.7725], ["Al", 0.795, 0.1995, 0.6848], ["O", 0.2286, 0.0182, 0.4468], ["O", 0.2985, 0.9414, 0.553], ["Mg", 0.7673, 0.9897, 0.5873], ["O", 0.7813, 0.3561, 0.2273], ["O", 0.6755, 0.3784, 0.4866], ["O", 0.1252, 0.0585, 0.5345], ["O", 0.0767, 0.8269, 0.2881], ["Mg", 0.3048, 0.2557, 0.7841], ["Al", 0.9029, 0.423, 0.7633], ["O", 0.2959, 0.2978, 0.7125], ["O", 0.8096, 0.7721, 0.5178], ["O", 0.3272, 0.593, 0.3307], ["O", 0.009, 0.234, 0.4453], ["Al", 0.6995, 0.1901, 0.253], ["Al", 0.7776, 0.3624, 0.5334], ["O", 0.7452, 0.2446, 0.4094], ["Al", 0.5478, 0.577, 0.7826], ["O", 0.2308, 0.4953, 0.6599], ["O", 0.022, 0.8031, 0.3898], ["Mg", 0.3395, 0.2104, 0.3529], ["O", 0.3149, 0.7245, 0.7182], ["O", 0.2899, 0.6475, 0.8192], ["O", 0.0254, 0.7858, 0.5589], ["Mg", 0.1612, 0.3579, 0.6017], ["Mg", 0.9437, 0.1845, 0.7944], ["O", 0.8243, 0.8486, 0.3528], ["Mg", 0.9894, 0.6335, 0.5111], ["Al", 0.1259, 0.5078, 0.3177], ["O", 0.3325, 0.1284, 0.6477], ["Al", 0.9895, 0.9523, 0.7621], ["Mg", 0.6105, 0.6485, 0.5017], ["O", 0.1533, 0.307, 0.7985], ["H", 0.5232, 0.9926, 0.2064], ["H", 0.8283, 0.3677, 0.1963], ["H", 0.3595, 0.2065, 0.2623], ["H", 0.9518, 0.0564, 0.238], ["H", 0.0492, 0.4407, 0.9107], ["H", 0.0105, 0.709, 0.8673], ["H", 0.7148, 0.1074, 0.8482], ["H", 0.606, 0.4398, 0.9089]]}, "definitions": "The barrier for holes is the channel's valence edge less the insulator's, and that for electrons is the insulator's conduction edge less the channel's. By our own rule, the glass's valence edge passes over one filled level for every 20 anions, which in oxides usually puts it 0.2 to 0.7 eV under the highest, and with nitrogen can put it further. Its conduction edge passes over up to as many empty levels that are spread over fewer than ten atoms.", "run_times": ["r²SCAN and HSE06 on the channel in our DFT code, 2 runs (3 to 12 atoms): 24 to 45 s each on 16 vCPUs (AMD EPYC, Intel Xeon).", "melt, quench and vibrations of the glass with PET-MAD, 6 runs (127 atoms): 1,155 to 2,069 s each on 4 vCPUs (AMD EPYC, Intel Xeon).", "r²SCAN relaxation of the glass in our DFT code, 6 runs (127 atoms): 81 to 301 s each on 16 vCPUs (AMD EPYC, Intel Xeon).", "levels of the glass in our DFT code, once with HSE06 and twice with dielectric-dependent PBE0, 6 runs (127 atoms): 262 to 543 s each on 16 vCPUs (Intel Xeon).", "melt and quench of the film with PET-MAD, 16 runs (160 atoms): 1,743 to 3,403 s each on 4 vCPUs (AMD EPYC, Intel Xeon).", "relaxation of the sheet on the film with PET-MAD and D3, 16 runs (196 atoms): 512 to 1,258 s each on 4 vCPUs (AMD EPYC).", "r²SCAN+rVV10 relaxation of the stack in our DFT code, 16 runs (196 atoms): 67 to 188 s each on 16 vCPUs (AMD EPYC, Intel Xeon)."]}